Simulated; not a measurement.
{"formula": "Li2PbZnO4", "space_group": "P2/m", "property": "relaxed structure and formation energy", "method": {"name": "r²SCAN", "program": "dft", "known_error": "On oxides and halides in our tests, it missed measured formation enthalpies by 0.07 eV per atom and volumes by 1% on average. Its competing phases and elements may have used any of our builds. Put on one zero, their energies agreed within 0.13 meV per atom in nine of ten, but about one magnetic run in fifty ended in another state."}, "notes": ["The values with spin–orbit coupling rest on a further run, with no atom moved. All the others leave it out. In our tests on four compounds of Pb, formation energies lay 0.12 eV per atom below measured enthalpies on average without the coupling, and 0.03 below with it.", "The hull is built from a list of measured and predicted phases of these elements, in the same method. Most of those were relaxed by a learned potential and then loosely by DFT, which in a few left the potential's cell as it was.", "Without spin–orbit coupling, which lowers free atoms of Tl, Pb, Bi and Po, the cohesive energy is too high.", "A label such as Li1 counts that element's sites, in the structure's order.", "The formation energy is relative to bcc Li, fcc Pb, hcp Zn and O₂ molecules.", "Our list of phases has no other structure of this formula, so none was compared.", "The gap of an oxide of Zn, Cd, In or tetravalent Sn in r²SCAN is often half the real one."], "values": {"formation_energy_eV_per_atom": -1.551, "energy_above_hull_meV_per_atom": 45, "cohesive_energy_eV_per_atom": 3.9, "band_gap_eV": 1.53, "gap_is_direct": true, "least_direct_gap_eV": 1.53, "density_g_per_cm3": 6.89, "volume_Å3_per_atom": 10.56, "magnetic_order": "none", "formation_energy_with_spin_orbit_eV_per_atom": -1.522, "band_gap_with_spin_orbit_eV": 1.55, "least_direct_gap_with_spin_orbit_eV": 1.55, "dimensions_of_bonding": 3, "is_polar": false, "nearest_neighbours_Å": {"Pb–O": 2.12, "Li–O": 2.15, "Zn–O": 2.15}, "neighbours": {"Li1": "6 O (2 at 2.19 and 4 at 2.22 Å) [LiO₆ octahedron]", "Li2": "6 O (2 at 2.15 and 4 at 2.27 Å) [LiO₆ octahedron]", "Zn": "6 O (2 at 2.15 and 4 at 2.16 Å) [ZnO₆ octahedron, angles 85 to 95°]", "Pb": "6 O (2 at 2.12 and 4 at 2.21 Å) [PbO₆ octahedron]", "O1": "1 Pb at 2.12 Å, 2 Zn at 2.16 Å and 3 Li (1 at 2.19 and 2 at 2.27 Å)", "O2": "1 Zn at 2.15 Å, 3 Li (1 at 2.15 and 2 at 2.22 Å) and 2 Pb at 2.21 Å"}, "shortest_distances_of_other_pairs_Å": {"Li–Zn": 3.07, "Li–Pb": 3.07, "Li–Li": 3.11, "Zn–Pb": 3.11, "Zn–Zn": 3.18, "Pb–Pb": 3.18}, "lowest_mixture_of_other_formulas": [{"formula": "Li2PbO3", "space_group": "C2/c", "share_of_atoms": 0.75, "formation_energy_eV_per_atom": -1.583, "structure_is_from": "the Materials Project"}, {"formula": "ZnO", "space_group": "P6_3mc", "share_of_atoms": 0.25, "formation_energy_eV_per_atom": -1.636, "structure_is_from": "the Materials Project"}], "energy_above_that_mixture_meV_per_atom": 45}, "structure": {"cell": {"a": 5.346, "b": 3.178, "c": 5.249, "beta": 108.6}, "sites": [["Li", "1a", 0, 0, 0], ["Li", "1e", 0.5, 0.5, 0], ["Zn", "1f", 0, 0.5, 0.5], ["Pb", "1g", 0.5, 0, 0.5], ["O", "2m", 0.2409, 0, 0.7327], ["O", "2n", 0.2508, 0.5, 0.2513]], "relaxed_in": "r²SCAN", "before_relaxation": {"source": "a guess, made by putting other elements into a structure that a learned potential had relaxed, and scaling its cell", "space_group": "P2/m", "cell": {"a": 5.363, "b": 3.097, "c": 5.644, "beta": 109.42}, "sites": [["Li", "1a", 0, 0, 0], ["Li", "1e", 0.5, 0.5, 0], ["Zn", "1f", 0, 0.5, 0.5], ["Pb", "1g", 0.5, 0, 0.5], ["O", "2m", 0.2485, 0, 0.6996], ["O", "2n", 0.2722, 0.5, 0.2843]]}}, "notes_on_the_results": {"notes": ["DFT reaches this structure both by itself and after a learned potential has taken the relaxation's first steps. No distortion of lower symmetry was looked for, except any that an order of spins or orbitals brings, so the crystal may be unstable against one.", "Through its 6 O, Li1 shares edges with 6 Li, 4 Zn and 2 Pb, and corners with 6 Pb. Through its 6 O, Li2 shares edges with 6 Li, 2 Zn and 4 Pb, and corners with 6 Zn. Through its 6 O, Zn shares edges with 6 Li, 2 Zn and 4 Pb, and corners with 6 Li. Through its 6 O, Pb shares edges with 6 Li, 4 Zn and 2 Pb, and corners with 6 Li.", "No moments survive from a start with parallel spins.", "The band gap is direct, at Γ."]}, "run_times": {"relaxation_and_ground_state": ["The learned potential PET-MAD, first guess at the structure, which DFT may not use (8 atoms): 12 s on 4 vCPUs (AMD EPYC).", "r²SCAN single point, 4 runs (8 atoms): from 5 s (72 k-points) to 11 s (420 k-points) on 4 vCPUs (Intel Xeon), summing to 35 s.", "r²SCAN relaxation, 3 runs (8 atoms): from 6 s (72 k-points, 2 steps) to 11 s (120 k-points, 6 steps) on 4 vCPUs (Intel Xeon), summing to 27 s.", "r²SCAN single point with band energies, 2 runs (8 atoms, 120 k-points): 7 s (bands at 21 k-points) and 9 s (bands at 216 k-points) on 4 vCPUs (Intel Xeon).", "r²SCAN+SOC single point with band energies (8 atoms, 72 k-points, bands at 12 k-points): 10 s on 4 vCPUs (Intel Xeon).", "Together these used 6.7 vCPU-minutes."]}}